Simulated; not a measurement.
{"formula": "InGa3P4", "space_group": "P-43m", "property": "shifts of the vibrations at Γ with pressure", "method": {"name": "harmonic modes at Γ, from force constants by perturbation theory in r²SCAN, in cells with 2% less and more volume, with the shape and atoms relaxed", "program": "The DFT code, with our own scripts for the modes and their slopes", "known_error": "In our tests on 14 insulators without moments, half of 62 measured slopes, all under 10 cm⁻¹ per GPa, were met within 0.4, and nine in ten within 1.1."}, "notes": ["A Grüneisen parameter is −d ln ν/d ln V, and a slope is that times the frequency over the bulk modulus, both at zero pressure and 0 K.", "In our tests, two codes' Grüneisen parameters differed by up to 0.15 for lines above 170 cm⁻¹, and mostly by up to 0.4 for those from 90 to 150, and none under 90 was compared. For a line near 90 cm⁻¹ that pressure softens fast, they were −5.9 and −4.4.", "Polar modes are taken at their transverse frequencies.", "The remaining notes are on the crystal's structure and ground state.", "The gap in r²SCAN is typically 20 to 30% too narrow, by our tests."], "values": {"highest_mode_slope_cm-1_per_GPa": 4.8, "highest_mode_gruneisen_parameter": 1.07, "least_gruneisen_parameter_of_modes_from_50_cm-1": -0.9, "modes": [{"frequency_cm-1": 87, "symmetry": "T2", "allowed_in": "Raman and infrared", "gruneisen_parameter": -0.9, "slope_cm-1_per_GPa": -1.0, "kinetic_energy_and_motion": "In 47%, Ga 36%, P 17%"}, {"frequency_cm-1": 106, "symmetry": "T1", "allowed_in": "neither Raman nor infrared", "gruneisen_parameter": -0.7, "slope_cm-1_per_GPa": -0.9, "kinetic_energy_and_motion": "Ga 82%, P 18%"}, {"frequency_cm-1": 233, "symmetry": "T2", "allowed_in": "Raman and infrared", "gruneisen_parameter": 0.99, "slope_cm-1_per_GPa": 2.8, "kinetic_energy_and_motion": "Ga 83%, In 16%"}, {"frequency_cm-1": 336, "symmetry": "T1", "allowed_in": "neither Raman nor infrared", "gruneisen_parameter": 1.6, "slope_cm-1_per_GPa": 6.6, "kinetic_energy_and_motion": "P 82%, Ga 18%; stretches Ga–P"}, {"frequency_cm-1": 340, "symmetry": "T2", "allowed_in": "Raman and infrared", "gruneisen_parameter": 1.23, "slope_cm-1_per_GPa": 5.1, "kinetic_energy_and_motion": "P 71%, Ga 24%; stretches Ga–P"}, {"frequency_cm-1": 349, "symmetry": "E", "allowed_in": "Raman", "gruneisen_parameter": 1.27, "slope_cm-1_per_GPa": 5.4, "kinetic_energy_and_motion": "P 100%; stretches Ga–P"}, {"frequency_cm-1": 351, "symmetry": "T2", "allowed_in": "Raman and infrared", "gruneisen_parameter": 1.41, "slope_cm-1_per_GPa": 6.1, "kinetic_energy_and_motion": "P 83%; stretches Ga–P and In–P"}, {"frequency_cm-1": 368, "symmetry": "A1", "allowed_in": "Raman", "gruneisen_parameter": 1.07, "slope_cm-1_per_GPa": 4.8, "kinetic_energy_and_motion": "P 100%; stretches In–P"}], "bulk_modulus_GPa": 82}, "structure": {"cell": {"a": 5.566}, "sites": [["In", "1a", 0, 0, 0], ["Ga", "3c", 0, 0.5, 0.5], ["P", "4e", 0.2602, 0.2602, 0.2602]], "relaxed_in": "r²SCAN", "starting_structure": "an ordered model of a disordered alloy, made by putting other elements into a structure from the Materials Project or the Crystallography Open Database and relaxing it with the learned potential PET-OMat"}, "ground_state": {"method": "r²SCAN", "program": "dft", "energy_above_hull_meV_per_atom": 25, "magnetic_order": "none"}, "notes_on_the_results": {"notes": ["A separate calculation of its harmonic spectrum, by frozen waves, found no imaginary mode at its own wavevectors."]}, "run_times": {"this_property": ["r²SCAN relaxation in a fixed cell, 3 runs (8 atoms, 256 k-points): from 12 s (1 step) to 17 s (3 steps) on 4 vCPUs (AMD EPYC), summing to 46 s.", "r²SCAN DFPT Γ-point phonons with their ground state, 3 runs (8 atoms, 5×5×5 k-mesh): 13 to 16 s each on 16 vCPUs (AMD EPYC), summing to 42 s.", "Together these used 14 vCPU-minutes."]}}